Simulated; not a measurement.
{"formula": "CaScAs", "space_group": "I4/mmm", "property": "magnetic moments under pressure", "method": {"name": "r²SCAN, from cells of slightly less and more volume with the shape and atoms relaxed, at 0 K", "program": "dft", "known_error": "In our tests of r²SCAN on three strongly magnetic metals, the net moment's fall with pressure was within 12% of the measured one in two of them, but three times too small in YFe₂, and in 29 crystals whose d ln m/d ln V was 1 or more, another meta-GGA found no magnetic order in half, and typically differed by a factor of two in the rest."}, "notes": ["The remaining notes are on the crystal's structure and ground state.", "r²SCAN can give a metal moments that are too large, or that the real one lacks, and can choose the wrong order."], "caution": "The crystal's structure or ground state is in some doubt; see the notes after the results.", "values": {"log_moment_slope_with_log_volume": 0.27, "hydrostatic_bulk_modulus_GPa": 59.6}, "structure": {"cell": {"a": 4.311, "c": 15.37}, "sites": [["Ca", "4e", 0, 0, 0.1751], ["Sc", "4c", 0, 0.5, 0], ["As", "4e", 0, 0, 0.3732]], "relaxed_in": "r²SCAN", "starting_structure": "a calculated one, made by putting other elements into a structure from the Materials Project or the Crystallography Open Database and relaxing it with the learned potential PET-OMat"}, "ground_state": {"method": "r²SCAN", "program": "dft", "energy_above_hull_meV_per_atom": 14, "magnetic_order": "ferromagnetic", "kind_of_order_is_decided_in_this_method": false}, "notes_on_the_results": {"notes": ["With 2% less and more volume (steps of 0.02 in ln V), and the shape and atoms relaxed, in the same magnetic order, the pressure changes by +1.24 and −1.15 GPa, which is a bulk modulus of 59.6 GPa. Each 1% of volume changes a by 0.36% and c by 0.29%.", "The integral of the spin density's size, which is 0.26 μB per atom, changes by −0.56% when squeezed and by +0.51% when stretched, so d ln m/d ln V is 0.27. The net moment changes by −0.002 and +0.002 μB per formula unit.", "The remaining notes are on the crystal's structure and ground state.", "The magnetic order is undecided, since the lowest states are too close to rank with confidence."]}, "run_times": {"this_property": ["r²SCAN relaxation in a fixed cell, 7 runs (6 atoms, 800 k-points, spin-polarised): from 16 s to 24 s (both of those: 2 steps) on 16 vCPUs (Intel Xeon), summing to 2.4 min."]}}